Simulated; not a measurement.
{"formula": "Zr4Rh3Cu", "space_group": "Pmmm", "property": "relaxed structure and formation energy", "method": {"name": "r²SCAN", "program": "dft", "known_error": "On alloys and other crystals with few anions or none in our tests, it missed measured formation enthalpies by 0.05 eV per atom and volumes by 1.5% on average. Its competing phases and elements may have used any of our builds. Put on one zero, their energies agreed within 0.13 meV per atom in nine of ten, but about one magnetic run in fifty ended in another state."}, "notes": ["A learned potential took the relaxation's first steps, and DFT finished it. No distortion of lower symmetry was looked for, except any that an order of spins or orbitals brings, so the crystal may be unstable against one.", "The hull is built from a list of measured and predicted phases of these elements, in the same method. Most of those were relaxed by a learned potential and then loosely by DFT, which in a few left the potential's cell as it was.", "In our tests the cohesive energies of 22 transition metals missed by 0.4 eV per atom on average, and a compound carries its elements' errors in proportion.", "The states at the Fermi level are averaged over about 0.1 eV.", "A label such as Zr1 counts that element's sites, in the structure's order.", "The formation energy is relative to ω-Zr (lower in r²SCAN than its usual form), fcc Rh and fcc Cu.", "Our list of phases has no other structure of this formula, so none was compared."], "values": {"formation_energy_eV_per_atom": -0.642, "energy_above_hull_meV_per_atom": 60, "cohesive_energy_eV_per_atom": 6.01, "band_gap_eV": 0.0, "states_at_fermi_level_per_eV_per_atom": 0.74, "unenhanced_sommerfeld_coefficient_mJ_per_K2_per_mol_of_atoms": 1.75, "density_g_per_cm3": 8.71, "volume_Å3_per_atom": 17.56, "magnetic_order": "none", "dimensions_of_bonding": 3, "is_polar": false, "nearest_neighbours_Å": {"Zr–Rh": 2.81, "Zr–Cu": 2.82}, "neighbours": {"Zr1": "8 Rh (4 at 2.81 and 4 at 2.83 Å) and 6 Zr (4 at 3.27 and 2 at 3.32 Å)", "Zr2": "4 Cu at 2.83 Å, 4 Rh at 2.87 Å and 6 Zr (4 at 3.23 and 2 at 3.32 Å)", "Zr3": "2 Cu at 2.82 Å, 6 Rh (4 at 2.83 and 2 at 2.87 Å) and 6 Zr (2 at 3.23, 2 at 3.27 and 2 at 3.32 Å)", "Rh1": "8 Zr (4 at 2.83 and 4 at 2.87 Å) and 6 Rh (4 at 3.23 and 2 at 3.32 Å)", "Rh2": "8 Zr (2 at 2.81, 4 at 2.83 and 2 at 2.87 Å), 4 Rh (2 at 3.23 and 2 at 3.32 Å) and 2 Cu at 3.28 Å", "Cu": "8 Zr (4 at 2.82 and 4 at 2.83 Å), 4 Rh at 3.28 Å and 2 Cu at 3.32 Å"}, "lowest_mixture_of_other_formulas": [{"formula": "ZrRh", "space_group": "Pnma", "share_of_atoms": 0.5, "formation_energy_eV_per_atom": -0.871, "structure_is_from": "the Materials Project"}, {"formula": "Zr2RhCu", "space_group": "P2_1/m", "share_of_atoms": 0.5, "formation_energy_eV_per_atom": -0.532, "structure_is_from": "Alexandria"}], "energy_above_that_mixture_meV_per_atom": 60}, "structure": {"cell": {"a": 3.319, "b": 4.58, "c": 9.241}, "sites": [["Zr", "1a", 0, 0, 0], ["Zr", "1c", 0, 0, 0.5], ["Zr", "2r", 0, 0.5, 0.2529], ["Rh", "1f", 0.5, 0.5, 0], ["Rh", "2s", 0.5, 0, 0.246], ["Cu", "1h", 0.5, 0.5, 0.5]], "relaxed_in": "r²SCAN", "before_relaxation": {"source": "a calculated one from the Alexandria database", "space_group": "Pmmm", "cell": {"a": 3.319, "b": 4.639, "c": 9.326}, "sites": [["Zr", "1a", 0, 0, 0], ["Zr", "1c", 0, 0, 0.5], ["Zr", "2r", 0, 0.5, 0.2521], ["Rh", "1f", 0.5, 0.5, 0], ["Rh", "2s", 0.5, 0, 0.2472], ["Cu", "1h", 0.5, 0.5, 0.5]]}}, "notes_on_the_results": {"notes": ["No lower state came from starting with parallel or opposed spins."]}, "run_times": {"relaxation_and_ground_state": ["The learned potential PET-MAD, first guess at the structure, which DFT may not use (8 atoms): 10 s on 4 vCPUs (AMD EPYC).", "r²SCAN single point, 11 runs (8 atoms): from 9 s (64 k-points, spin-polarised) to 22 s (240 k-points, spin-polarised, light settings) on 4 vCPUs (AMD EPYC), summing to 2.6 min.", "r²SCAN single point, 4 runs (16 atoms, spin-polarised, light settings): from 15 s to 18 s (both of those: 120 k-points) on 16 vCPUs (AMD EPYC), summing to 63 s.", "r²SCAN relaxation, 2 runs (8 atoms): 9 s (252 k-points, 6 steps) and 15 s (616 k-points, 5 steps) on 16 vCPUs (AMD EPYC).", "r²SCAN single point with band energies (8 atoms, 288 k-points, bands at 269 k-points): 9 s on 16 vCPUs (Intel Xeon).", "Together these used 37 vCPU-minutes."]}}